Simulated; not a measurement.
{"formula": "Sn5(BF4)F9", "space_group": "P2_1/c", "property": "refractive index and optical absorption", "method": {"name": "r²SCAN+rVV10 by independent particles, moved to HSE06's gap, without excitons, local fields, phonons or spin–orbit coupling", "program": "dft", "known_error": "In our tests on 54 crystals with direct gaps over 1.2 eV, it missed the refractive index measured below the gap by 3% on average, while Abbe numbers were about a quarter too high, and absorption near the edge was often only half the measured."}, "notes": ["Local fields would lower the index and the absorption most for light polarised perpendicular to its layers. In our tests on four layered semiconductors, that index less the one within the layers was 0.2 to 0.6 too high, so a large birefringence may be half the real one, and a small one many times too small or of the wrong sign.", "The onsets rest on HSE06's gap, which is too narrow in such halides, and leave out excitons, which lower a real edge and so take back part of that error. In our tests on five, that gap lay from 1.5 eV under the measured edge of absorption to 0.3 above it.", "Coordinates of k are in the reciprocal axes of the conventional cell.", "The remaining notes are on the crystal's structure and ground state.", "The gap of a halide in r²SCAN+rVV10 is typically 25 to 35% too narrow, by our tests."], "caution": "The crystal's structure or ground state is in some doubt; see the notes after the results.", "structure": {"cell": {"a": 13.453, "b": 7.546, "c": 13.801, "beta": 119.36}, "sites": [["Sn", "4e", 0.0517, 0.109, 0.3423], ["Sn", "4e", 0.1251, 0.5961, 0.5054], ["Sn", "4e", 0.2348, 0.084, 0.6811], ["Sn", "4e", 0.2982, 0.6096, 0.8183], ["Sn", "4e", 0.3791, 0.16, 0.9984], ["B", "4e", 0.4237, 0.6989, 0.1328], ["F", "4e", 0.0132, 0.1396, 0.9541], ["F", "4e", 0.078, 0.0908, 0.6834], ["F", "4e", 0.1179, 0.0162, 0.5026], ["F", "4e", 0.1452, 0.6229, 0.8242], ["F", "4e", 0.1934, 0.0307, 0.1639], ["F", "4e", 0.2017, 0.6952, 0.176], ["F", "4e", 0.2266, 0.1545, 0.0014], ["F", "4e", 0.2713, 0.1677, 0.3666], ["F", "4e", 0.3038, 0.5249, 0.3711], ["F", "4e", 0.3645, 0.6373, 0.6088], ["F", "4e", 0.3555, 0.5749, 0.0509], ["F", "4e", 0.445, 0.6388, 0.2362], ["F", "4e", 0.4741, 0.2244, 0.3688]], "relaxed_in": "r²SCAN+rVV10", "starting_structure": "a calculated one from the Materials Project"}, "values": {"refractive_index_at_long_wavelengths": 1.74, "electronic_permittivity": 3.04, "refractive_index_at_589_nm": 1.79, "refractive_index_at_589_nm_by_polarisation": {"along b": 1.78, "at 14° from a": 1.78, "at 15° from c": 1.79}, "birefringence_at_long_wavelengths": 0.012, "birefringence_at_589_nm": 0.016, "abbe_number": 26, "onset_of_direct_absorption_at_1_per_μm_eV": 4.96, "onset_above_band_gap_eV": 0.04, "onset_of_direct_absorption_at_10_per_μm_eV": 5.24, "direct_absorption_at_589_nm_per_μm": 0, "efficiency_of_an_ideal_solar_cell_0.5_μm_thick_by_direct_absorption_percent": 0.0}, "ground_state": {"method": "r²SCAN+rVV10", "program": "dft", "energy_above_hull_meV_per_atom": 0, "magnetic_order": "none"}, "notes_on_the_results": {"notes": ["Every transition is moved up by 0.72 eV, which makes the least direct gap 4.95 eV, as in HSE06. The band gap in HSE06 is 4.92 eV, and without phonons nothing is absorbed between the two.", "The transition across r²SCAN+rVV10's least direct gap, at a point near k = (0.07, 0.04, 0.24), is weak: its Kane energy 2|p|²/m is 0.03 eV, as a mean over polarisations. The first transition at that point whose mean Kane energy is 1 eV or more lies 0.56 eV higher.", "The polarisations' onsets lie close together: their spread, from where one reaches 1 per μm to where all do, is 0.02 eV.", "Up to 12 eV, the mean ε₂, smoothed by 0.1 eV, has peaks of 4.5 at 6.3 eV and 2.7 at 9.0 eV.", "The remaining notes are on the crystal's structure and ground state.", "The crystal's relaxation moved far from the starting structure."]}, "run_times": {"this_property": ["HSE06 single point with band energies (76 atoms, 9 k-points, bands at 3 k-points): 79 s on 32 vCPUs (AMD EPYC).", "r²SCAN+rVV10 single point with independent-particle optics (76 atoms, 16 k-points, 8-point k-mesh for the optics, 576 bands, k·p interpolation between the k-points): 1.8 min on 16 vCPUs (AMD EPYC).", "r²SCAN+rVV10 single point with independent-particle optics (76 atoms, 16 k-points, 1 k-point for the optics, 137 empty bands): 81 s on 16 vCPUs (AMD EPYC).", "Together these used 92 vCPU-minutes."]}}